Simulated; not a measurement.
{"material": "amorphous Be₀.₇Nb₀.₃O₁.₄₅ on Si", "family": "amorphous insulators on silicon, germanium and other cubic channels", "design": {"channel": "Si", "host": "Be", "guest": "Nb", "share": 0.3, "nitrogen": 0}, "what": "one periodic stack of amorphous Be₀.₇Nb₀.₃O₁.₄₅ and Si(001), with two interfaces", "formula": "Be37Nb16O93Si88", "method": "A stack is periodic, with two abrupt interfaces on Si(001), and has no native oxide, interlayer, hydrogen or fixed charge. The insulator has just enough extra anions to take the electrons of the faces' cut bonds. The insulator was melted and quenched between the faces by the learned potential PET-MAD, with every mass set to 25 u, under restraints that keep the channel whole, its back bonds free of anions, the anions apart and the film unpolarised. Then r²SCAN relaxed it for up to about eight steps at one k-point, with the channel's inner planes held, and lined up the two sides by the potentials at their atoms. The insulator's edges are medians over 6 cells of the glass alone, which PET-MAD quenched and r²SCAN relaxed. They are from PBE0 with 1/ε∞ of exact exchange, in one snapshot of PET-MAD's zero-point and 300 K vibrations. The channel's edges are HSE06's at r²SCAN's lattice, with the valence edge raised as spin–orbit coupling raises r²SCAN's. The code is our DFT code, but for the channel's lattice and spin–orbit shift and the glass's ε∞, which are VASP's.", "check_against_measurements": {"summary": "This method failed its check, against internal photoemission from one group on 12 channels and photoemission from seven groups on silicon. Between channels, a change in the insulator's conduction edge over the channel's valence edge was 0.68 eV off (root mean square), where 0.5 was allowed and predicting no change gives 0.70. A change of insulator was 0.69 eV off for electrons, against 0.64, and 0.87 for holes, against 0.92. Without silica, both were about twice as far off as predicting no change. Against internal photoemission, the conduction edges of insulators other than silica lay 0.5 eV too low on silicon, on average, and 0.5 eV too high on germanium. Barriers for holes were 0.7 eV too high on average, and Al₂O₃'s and HfO₂'s on silicon 0.9 to 2.3 eV too high. Nine of the alloy channels weren't compared, SiGe among them. The channel's gap, which the barrier for electrons subtracts, is unchecked, as are the density, the permittivity and the bonds.", "properties": {}}, "caveats": ["The potential feels no long-range field, and it sets where the ions near the interface end up, and so the interface's dipole. Melting eight pairs again in r²SCAN moved their mean barriers by up to 0.7 eV, and the standard errors leave that out.", "A stack has a gap if r²SCAN gives it over 0.3 eV at its one k-point. The others are averaged in, and the mean is unsound if they are the majority.", "By our own rule, a cell is partly crystallised if its cations' strongest Bragg peak is over half a perfect crystal's. Glassy ones have 0.15 to 0.4 of it, and some lie between.", "The hybrid's gaps of these glasses can miss those of real films by about 2 eV either way. Silica's is 9.9 eV against a measured 8.9 (Afanas'ev and Stesmans, 2000)."], "this_stack": {"electron_barrier_ev": null, "hole_barrier_ev": null, "r2scan_gap_at_one_k_point_ev": 0.078}, "mean_of_all_stacks": {"electron_barrier_ev": null, "hole_barrier_ev": null, "percent_with_a_gap": 20.0}, "partly_crystallised": false, "strongest_bragg_peak_of_the_cations": 0.142, "mean_atom_of_the_channel_faces": {"bonds_to_insulator_anions": 2.0, "bonds_to_insulator_cations": 0.0, "bonds_along_the_face": 0.0, "share_with_under_four_bonds": 0.0}, "largest_force_left_ev_angstrom": 0.105, "quench_ps": 15.3, "structure_from_learned_potential": {"lattice_angstrom": [[10.88, 0.0, 0.0], [0.0, 10.88, 0.0], [0.0, 0.0, 30.388]], "sites_fractional": [["Si", 0.0242, 0.022, 0.454], ["Si", 0.2281, 0.2334, 0.4479], ["Si", 0.9788, 0.4815, 0.439], ["Si", 0.2832, 0.781, 0.4471], ["Si", 0.4835, 0.9919, 0.4432], ["Si", 0.773, 0.2806, 0.4509], ["Si", 0.521, 0.5216, 0.4498], ["Si", 0.7244, 0.7316, 0.4491], ["Si", 0.1228, 0.3687, 0.3999], ["Si", 0.3685, 0.1285, 0.4013], ["Si", 0.1256, 0.8791, 0.406], ["Si", 0.378, 0.6263, 0.4043], ["Si", 0.625, 0.3773, 0.4048], ["Si", 0.8754, 0.1246, 0.4082], ["Si", 0.624, 0.8751, 0.4023], ["Si", 0.8672, 0.6289, 0.4015], ["Si", 0.9956, 0.2442, 0.3579], ["Si", 0.2473, 0.9994, 0.3578], ["Si", 0.0011, 0.7528, 0.3599], ["Si", 0.2506, 0.5008, 0.3592], ["Si", 0.5005, 0.2516, 0.3592], ["Si", 0.7526, 0.0019, 0.3601], ["Si", 0.5004, 0.749, 0.3577], ["Si", 0.7468, 0.4997, 0.3575], ["Si", 0.125, 0.125, 0.3133], ["Si", 0.375, 0.375, 0.3133], ["Si", 0.125, 0.625, 0.3133], ["Si", 0.375, 0.875, 0.3133], ["Si", 0.625, 0.125, 0.3133], ["Si", 0.875, 0.375, 0.3133], ["Si", 0.625, 0.625, 0.3133], ["Si", 0.875, 0.875, 0.3133], ["Si", 0.0, 0.0, 0.2685], ["Si", 0.25, 0.25, 0.2685], ["Si", 0.0, 0.5, 0.2685], ["Si", 0.25, 0.75, 0.2685], ["Si", 0.5, 0.0, 0.2685], ["Si", 0.75, 0.25, 0.2685], ["Si", 0.5, 0.5, 0.2685], ["Si", 0.75, 0.75, 0.2685], ["Si", 0.125, 0.375, 0.2238], ["Si", 0.375, 0.125, 0.2238], ["Si", 0.125, 0.875, 0.2238], ["Si", 0.375, 0.625, 0.2238], ["Si", 0.625, 0.375, 0.2238], ["Si", 0.875, 0.125, 0.2238], ["Si", 0.625, 0.875, 0.2238], ["Si", 0.875, 0.625, 0.2238], ["Si", 0.0, 0.25, 0.179], ["Si", 0.25, 0.0, 0.179], ["Si", 0.0, 0.75, 0.179], ["Si", 0.25, 0.5, 0.179], ["Si", 0.5, 0.25, 0.179], ["Si", 0.75, 0.0, 0.179], ["Si", 0.5, 0.75, 0.179], ["Si", 0.75, 0.5, 0.179], ["Si", 0.125, 0.125, 0.1343], ["Si", 0.375, 0.375, 0.1343], ["Si", 0.125, 0.625, 0.1343], ["Si", 0.375, 0.875, 0.1343], ["Si", 0.625, 0.125, 0.1343], ["Si", 0.875, 0.375, 0.1343], ["Si", 0.625, 0.625, 0.1343], ["Si", 0.875, 0.875, 0.1343], ["Si", 0.0041, 0.9987, 0.0882], ["Si", 0.249, 0.2474, 0.0873], ["Si", 0.0074, 0.4961, 0.0892], ["Si", 0.25, 0.7456, 0.089], ["Si", 0.4975, 0.003, 0.0891], ["Si", 0.7485, 0.2512, 0.0892], ["Si", 0.5055, 0.4973, 0.0891], ["Si", 0.7476, 0.7496, 0.0906], ["Si", 0.1281, 0.3731, 0.0405], ["Si", 0.3713, 0.12, 0.0411], ["Si", 0.1265, 0.8671, 0.0422], ["Si", 0.3794, 0.621, 0.0457], ["Si", 0.6269, 0.373, 0.0415], ["Si", 0.8782, 0.1306, 0.0458], ["Si", 0.623, 0.8759, 0.0463], ["Si", 0.8753, 0.621, 0.0488], ["Si", 0.9797, 0.2664, 0.9966], ["Si", 0.2734, 0.962, 0.9963], ["Si", 0.9646, 0.7683, 0.0028], ["Si", 0.2823, 0.4783, 0.9983], ["Si", 0.484, 0.2614, 0.9969], ["Si", 0.7665, 0.9877, 0.0047], ["Si", 0.4877, 0.7623, 0.0014], ["Si", 0.7811, 0.4816, 0.0004], ["O", 0.3, 0.064, 0.7053], ["Be", 0.7244, 0.3504, 0.6209], ["O", 0.3853, 0.8867, 0.4605], ["Be", 0.6256, 0.1148, 0.9304], ["O", 0.9814, 0.4889, 0.7112], ["O", 0.4453, 0.748, 0.7324], ["Be", 0.5915, 0.5506, 0.6524], ["Be", 0.3837, 0.3697, 0.5129], ["O", 0.6353, 0.417, 0.8321], ["O", 0.6035, 0.7014, 0.6691], ["O", 0.7511, 0.559, 0.9555], ["O", 0.133, 0.4999, 0.7819], ["O", 0.21, 0.7758, 0.705], ["O", 0.4739, 0.4626, 0.495], ["O", 0.2352, 0.9215, 0.6417], ["O", 0.9761, 0.9692, 0.5009], ["O", 0.0509, 0.5576, 0.4754], ["O", 0.9071, 0.9133, 0.7504], ["O", 0.7249, 0.241, 0.5021], ["Be", 0.524, 0.4363, 0.5778], ["Nb", 0.2284, 0.251, 0.8558], ["O", 0.8298, 0.7467, 0.8069], ["O", 0.8314, 0.2322, 0.8319], ["O", 0.8015, 0.6813, 0.7207], ["Nb", 0.3482, 0.8399, 0.8148], ["O", 0.9956, 0.932, 0.6685], ["O", 0.6019, 0.5765, 0.769], ["O", 0.116, 0.7401, 0.6205], ["O", 0.5391, 0.2011, 0.953], ["O", 0.6594, 0.0763, 0.8833], ["Nb", 0.8179, 0.6825, 0.9143], ["O", 0.4114, 0.219, 0.6582], ["Be", 0.4267, 0.0773, 0.6798], ["Be", 0.978, 0.2195, 0.81], ["O", 0.3851, 0.371, 0.9843], ["O", 0.0224, 0.6992, 0.7544], ["Nb", 0.6089, 0.7263, 0.7331], ["O", 0.3216, 0.4372, 0.643], ["O", 0.9956, 0.5057, 0.6246], ["O", 0.4575, 0.5396, 0.8972], ["O", 0.408, 0.3498, 0.5641], ["O", 0.8688, 0.8818, 0.9948], ["O", 0.6486, 0.891, 0.7531], ["Be", 0.3343, 0.6877, 0.7061], ["O", 0.044, 0.6504, 0.5533], ["O", 0.5306, 0.4756, 0.6925], ["Nb", 0.1715, 0.9635, 0.6983], ["Be", 0.7797, 0.9997, 0.9066], ["Be", 0.0453, 0.5358, 0.523], ["O", 0.3709, 0.829, 0.58], ["Be", 0.8938, 0.0594, 0.8417], ["O", 0.9011, 0.7086, 0.6355], ["Nb", 0.006, 0.3495, 0.5985], ["O", 0.0243, 0.2018, 0.9525], ["O", 0.5547, 0.0668, 0.4808], ["Be", 0.9864, 0.8356, 0.63], ["O", 0.7913, 0.0842, 0.7228], ["Be", 0.9225, 0.9991, 0.7065], ["O", 0.288, 0.2958, 0.4901], ["Be", 0.5616, 0.6186, 0.921], ["Be", 0.0186, 0.6412, 0.6054], ["O", 0.1463, 0.9174, 0.7631], ["O", 0.7869, 0.8477, 0.8903], ["Be", 0.3674, 0.5655, 0.6188], ["O", 0.768, 0.7898, 0.4976], ["O", 0.0738, 0.3136, 0.8346], ["Be", 0.2737, 0.9539, 0.5906], ["Nb", 0.2087, 0.7288, 0.5554], ["O", 0.8445, 0.2948, 0.5856], ["Be", 0.6645, 0.0811, 0.834], ["O", 0.9483, 0.2956, 0.7659], ["O", 0.2822, 0.9078, 0.8646], ["O", 0.5487, 0.705, 0.9584], ["O", 0.4797, 0.9479, 0.65], ["O", 0.2058, 0.3148, 0.7132], ["Be", 0.0406, 0.4326, 0.8088], ["O", 0.8776, 0.3848, 0.4615], ["Be", 0.8968, 0.7652, 0.7586], ["Be", 0.4699, 0.2238, 0.7879], ["O", 0.2549, 0.54, 0.9514], ["O", 0.9115, 0.0535, 0.8917], ["O", 0.216, 0.9868, 0.9492], ["Be", 0.022, 0.1189, 0.9133], ["Nb", 0.8665, 0.5808, 0.6752], ["O", 0.2414, 0.7272, 0.495], ["Be", 0.7894, 0.8518, 0.8383], ["O", 0.9567, 0.7098, 0.9533], ["O", 0.2875, 0.3646, 0.8919], ["Nb", 0.7766, 0.369, 0.8036], ["O", 0.6852, 0.2519, 0.6588], ["Be", 0.5418, 0.0083, 0.7615], ["O", 0.4803, 0.3205, 0.7479], ["Be", 0.2256, 0.9913, 0.9004], ["Nb", 0.7733, 0.876, 0.5515], ["Nb", 0.3625, 0.4004, 0.7004], ["O", 0.8776, 0.3738, 0.9854], ["O", 0.6433, 0.3647, 0.5776], ["O", 0.5889, 0.1332, 0.7926], ["O", 0.7088, 0.3572, 0.7448], ["Nb", 0.3264, 0.243, 0.605], ["O", 0.9196, 0.6185, 0.8742], ["Nb", 0.6648, 0.1977, 0.7135], ["Be", 0.0266, 0.9925, 0.7724], ["O", 0.5117, 0.551, 0.6083], ["Be", 0.658, 0.111, 0.5076], ["O", 0.3511, 0.2163, 0.8161], ["O", 0.6484, 0.8147, 0.5873], ["O", 0.9302, 0.8899, 0.5804], ["O", 0.4844, 0.7402, 0.8302], ["Be", 0.1467, 0.7713, 0.7556], ["O", 0.4221, 0.9601, 0.7834], ["O", 0.7757, 0.9879, 0.8177], ["O", 0.3866, 0.8663, 0.9876], ["O", 0.9003, 0.4939, 0.8074], ["O", 0.7247, 0.0322, 0.9556], ["O", 0.2888, 0.5952, 0.5761], ["O", 0.7214, 0.0304, 0.5426], ["Be", 0.7396, 0.3027, 0.5496], ["O", 0.3786, 0.516, 0.8125], ["O", 0.1274, 0.129, 0.4634], ["O", 0.1525, 0.2551, 0.6085], ["O", 0.7396, 0.4891, 0.6489], ["O", 0.5371, 0.0819, 0.7142], ["Be", 0.7771, 0.9672, 0.764], ["O", 0.045, 0.4077, 0.5447], ["O", 0.1662, 0.9116, 0.5575], ["O", 0.3095, 0.5485, 0.7271], ["Be", 0.5786, 0.4434, 0.7407], ["Be", 0.8853, 0.63, 0.8257], ["O", 0.0435, 0.0967, 0.7211], ["O", 0.9568, 0.2808, 0.6625], ["Be", 0.2244, 0.7722, 0.6515], ["Be", 0.2651, 0.5633, 0.7817], ["O", 0.2469, 0.7128, 0.7894], ["Nb", 0.5211, 0.5663, 0.8375], ["O", 0.1586, 0.115, 0.8852], ["O", 0.624, 0.6266, 0.4629], ["Be", 0.3343, 0.483, 0.9158], ["Nb", 0.0383, 0.2786, 0.7138], ["O", 0.3571, 0.6924, 0.6517], ["O", 0.3312, 0.0884, 0.5845], ["Be", 0.0327, 0.9363, 0.5454], ["Be", 0.0469, 0.5641, 0.7485], ["O", 0.0019, 0.0814, 0.8098], ["Nb", 0.4948, 0.8042, 0.6235], ["O", 0.6595, 0.6324, 0.8824]]}, "structure_after_r2scan": {"lattice_angstrom": [[10.88, 0.0, 0.0], [0.0, 10.88, 0.0], [0.0, 0.0, 30.388]], "sites_fractional": [["Si", 0.0252, 0.0246, 0.4535], ["Si", 0.2286, 0.2336, 0.4481], ["Si", 0.9787, 0.4833, 0.4386], ["Si", 0.285, 0.7825, 0.446], ["Si", 0.4838, 0.9914, 0.4438], ["Si", 0.7746, 0.2842, 0.4496], ["Si", 0.5237, 0.5243, 0.4502], ["Si", 0.7248, 0.7327, 0.4475], ["Si", 0.1237, 0.3697, 0.4005], ["Si", 0.3693, 0.1286, 0.402], ["Si", 0.1254, 0.8799, 0.4064], ["Si", 0.3788, 0.6262, 0.4046], ["Si", 0.6243, 0.3787, 0.4049], ["Si", 0.8753, 0.1255, 0.4084], ["Si", 0.6238, 0.8767, 0.4022], ["Si", 0.8679, 0.6303, 0.401], ["Si", 0.9967, 0.2452, 0.3581], ["Si", 0.248, 0.0, 0.358], ["Si", 0.0018, 0.7537, 0.3594], ["Si", 0.2512, 0.5008, 0.3591], ["Si", 0.5003, 0.2515, 0.3591], ["Si", 0.7529, 0.0022, 0.3598], ["Si", 0.5008, 0.7489, 0.3577], ["Si", 0.747, 0.5001, 0.3574], ["Si", 0.125, 0.125, 0.3133], ["Si", 0.375, 0.375, 0.3133], ["Si", 0.125, 0.625, 0.3133], ["Si", 0.375, 0.875, 0.3133], ["Si", 0.625, 0.125, 0.3133], ["Si", 0.875, 0.375, 0.3133], ["Si", 0.625, 0.625, 0.3133], ["Si", 0.875, 0.875, 0.3133], ["Si", 0.0, 0.0, 0.2685], ["Si", 0.25, 0.25, 0.2685], ["Si", 0.0, 0.5, 0.2685], ["Si", 0.25, 0.75, 0.2685], ["Si", 0.5, 0.0, 0.2685], ["Si", 0.75, 0.25, 0.2685], ["Si", 0.5, 0.5, 0.2685], ["Si", 0.75, 0.75, 0.2685], ["Si", 0.125, 0.375, 0.2238], ["Si", 0.375, 0.125, 0.2238], ["Si", 0.125, 0.875, 0.2238], ["Si", 0.375, 0.625, 0.2238], ["Si", 0.625, 0.375, 0.2238], ["Si", 0.875, 0.125, 0.2238], ["Si", 0.625, 0.875, 0.2238], ["Si", 0.875, 0.625, 0.2238], ["Si", 0.0, 0.25, 0.179], ["Si", 0.25, 0.0, 0.179], ["Si", 0.0, 0.75, 0.179], ["Si", 0.25, 0.5, 0.179], ["Si", 0.5, 0.25, 0.179], ["Si", 0.75, 0.0, 0.179], ["Si", 0.5, 0.75, 0.179], ["Si", 0.75, 0.5, 0.179], ["Si", 0.125, 0.125, 0.1343], ["Si", 0.375, 0.375, 0.1343], ["Si", 0.125, 0.625, 0.1343], ["Si", 0.375, 0.875, 0.1343], ["Si", 0.625, 0.125, 0.1343], ["Si", 0.875, 0.375, 0.1343], ["Si", 0.625, 0.625, 0.1343], ["Si", 0.875, 0.875, 0.1343], ["Si", 0.0031, 0.9992, 0.0884], ["Si", 0.2491, 0.2476, 0.0874], ["Si", 0.0073, 0.4962, 0.0893], ["Si", 0.2497, 0.7462, 0.0891], ["Si", 0.4969, 0.0033, 0.0891], ["Si", 0.7485, 0.2519, 0.0893], ["Si", 0.5051, 0.4975, 0.0892], ["Si", 0.7472, 0.7505, 0.0907], ["Si", 0.1286, 0.3741, 0.0404], ["Si", 0.3707, 0.1205, 0.0409], ["Si", 0.1261, 0.8686, 0.0423], ["Si", 0.3798, 0.622, 0.0457], ["Si", 0.6264, 0.3736, 0.0414], ["Si", 0.8778, 0.1314, 0.0457], ["Si", 0.6227, 0.8767, 0.0462], ["Si", 0.8744, 0.6213, 0.0491], ["Si", 0.9794, 0.2683, 0.9976], ["Si", 0.273, 0.9633, 0.9968], ["Si", 0.9639, 0.7697, 0.0042], ["Si", 0.2834, 0.479, 0.9992], ["Si", 0.4842, 0.2614, 0.9974], ["Si", 0.7664, 0.9883, 0.0052], ["Si", 0.4873, 0.7641, 0.002], ["Si", 0.7804, 0.4821, 0.0011], ["O", 0.3023, 0.0671, 0.7038], ["Be", 0.7286, 0.3533, 0.6189], ["O", 0.3853, 0.8868, 0.4619], ["Be", 0.6256, 0.115, 0.9306], ["O", 0.9868, 0.4903, 0.7102], ["O", 0.4509, 0.751, 0.7304], ["Be", 0.5957, 0.5534, 0.6511], ["Be", 0.3867, 0.3716, 0.512], ["O", 0.6434, 0.424, 0.8315], ["O", 0.6083, 0.7043, 0.6676], ["O", 0.7494, 0.5606, 0.9556], ["O", 0.1377, 0.5059, 0.7811], ["O", 0.2171, 0.7811, 0.7038], ["O", 0.4776, 0.4674, 0.4966], ["O", 0.2399, 0.9234, 0.6401], ["O", 0.9765, 0.9707, 0.5009], ["O", 0.0504, 0.5607, 0.475], ["O", 0.9098, 0.9174, 0.7491], ["O", 0.7248, 0.2439, 0.5009], ["Be", 0.5285, 0.4428, 0.5743], ["Nb", 0.231, 0.2528, 0.855], ["O", 0.8386, 0.7508, 0.8065], ["O", 0.8368, 0.2371, 0.8315], ["O", 0.8057, 0.6832, 0.7193], ["Nb", 0.3495, 0.844, 0.8141], ["O", 0.9995, 0.9368, 0.6672], ["O", 0.6068, 0.5805, 0.7675], ["O", 0.1215, 0.7418, 0.6202], ["O", 0.5384, 0.2011, 0.953], ["O", 0.6608, 0.0783, 0.8829], ["Nb", 0.8192, 0.6853, 0.9163], ["O", 0.4153, 0.2205, 0.6568], ["Be", 0.4294, 0.0815, 0.6789], ["Be", 0.9813, 0.2238, 0.8087], ["O", 0.3861, 0.372, 0.9839], ["O", 0.0274, 0.7033, 0.7511], ["Nb", 0.614, 0.7289, 0.7318], ["O", 0.3272, 0.44, 0.642], ["O", 0.0014, 0.5076, 0.624], ["O", 0.4579, 0.5402, 0.8974], ["O", 0.4125, 0.3514, 0.5636], ["O", 0.868, 0.8821, 0.9942], ["O", 0.6523, 0.8946, 0.7524], ["Be", 0.3403, 0.6899, 0.7044], ["O", 0.048, 0.6513, 0.5531], ["O", 0.5366, 0.4782, 0.6914], ["Nb", 0.1745, 0.9656, 0.6966], ["Be", 0.7812, 0.0013, 0.9068], ["Be", 0.0477, 0.5385, 0.5222], ["O", 0.375, 0.8302, 0.5791], ["Be", 0.8964, 0.0639, 0.8414], ["O", 0.9075, 0.7108, 0.6352], ["Nb", 0.0097, 0.3513, 0.5974], ["O", 0.0241, 0.2041, 0.953], ["O", 0.5544, 0.0633, 0.4825], ["Be", 0.9912, 0.8391, 0.6286], ["O", 0.7926, 0.0892, 0.7223], ["Be", 0.9268, 0.0044, 0.7055], ["O", 0.2912, 0.2964, 0.4901], ["Be", 0.5614, 0.6222, 0.9212], ["Be", 0.0248, 0.6433, 0.6049], ["O", 0.1491, 0.9209, 0.7617], ["O", 0.7897, 0.8498, 0.8898], ["Be", 0.3724, 0.5687, 0.6176], ["O", 0.7727, 0.7938, 0.4958], ["O", 0.0787, 0.3177, 0.8323], ["Be", 0.2786, 0.9538, 0.5886], ["Nb", 0.213, 0.7287, 0.554], ["O", 0.8472, 0.2978, 0.5846], ["Be", 0.6656, 0.0814, 0.8337], ["O", 0.9493, 0.2987, 0.7648], ["O", 0.2839, 0.9128, 0.8637], ["O", 0.5497, 0.709, 0.9584], ["O", 0.4867, 0.9484, 0.6489], ["O", 0.2095, 0.3202, 0.7133], ["Be", 0.0466, 0.4397, 0.8086], ["O", 0.878, 0.388, 0.4623], ["Be", 0.9023, 0.769, 0.7576], ["Be", 0.4737, 0.2251, 0.7871], ["O", 0.2548, 0.5406, 0.952], ["O", 0.9135, 0.0563, 0.8913], ["O", 0.2163, 0.9886, 0.949], ["Be", 0.023, 0.1212, 0.9142], ["Nb", 0.8714, 0.5822, 0.6739], ["O", 0.2431, 0.7241, 0.4941], ["Be", 0.7946, 0.8544, 0.8383], ["O", 0.9571, 0.7111, 0.9537], ["O", 0.2872, 0.3669, 0.8913], ["Nb", 0.7825, 0.3731, 0.8027], ["O", 0.6874, 0.2547, 0.6573], ["Be", 0.5444, 0.0103, 0.7606], ["O", 0.486, 0.3217, 0.747], ["Be", 0.2274, 0.9941, 0.9005], ["Nb", 0.7804, 0.8811, 0.5489], ["Nb", 0.366, 0.4029, 0.6994], ["O", 0.8778, 0.3761, 0.9853], ["O", 0.6477, 0.37, 0.576], ["O", 0.5916, 0.1341, 0.7921], ["O", 0.7124, 0.3602, 0.7442], ["Nb", 0.3308, 0.2442, 0.6034], ["O", 0.9142, 0.6166, 0.875], ["Nb", 0.6658, 0.2017, 0.7121], ["Be", 0.0304, 0.9985, 0.7707], ["O", 0.5168, 0.555, 0.6069], ["Be", 0.6611, 0.113, 0.5062], ["O", 0.3553, 0.2188, 0.8158], ["O", 0.6545, 0.8205, 0.5855], ["O", 0.9359, 0.8913, 0.5798], ["O", 0.4835, 0.7429, 0.8295], ["Be", 0.1515, 0.7753, 0.7539], ["O", 0.4233, 0.9614, 0.7814], ["O", 0.7793, 0.9908, 0.8172], ["O", 0.3854, 0.8669, 0.9878], ["O", 0.9066, 0.499, 0.8061], ["O", 0.7248, 0.0324, 0.9555], ["O", 0.2942, 0.5956, 0.575], ["O", 0.7297, 0.0358, 0.5414], ["Be", 0.743, 0.306, 0.5475], ["O", 0.3826, 0.5205, 0.8118], ["O", 0.1275, 0.131, 0.4653], ["O", 0.1573, 0.2583, 0.6089], ["O", 0.7446, 0.4915, 0.6472], ["O", 0.5382, 0.085, 0.7136], ["Be", 0.7804, 0.9708, 0.7633], ["O", 0.0495, 0.4109, 0.5443], ["O", 0.1704, 0.911, 0.5562], ["O", 0.3147, 0.553, 0.7262], ["Be", 0.5836, 0.447, 0.7395], ["Be", 0.886, 0.6317, 0.8265], ["O", 0.0462, 0.0997, 0.7205], ["O", 0.9595, 0.2843, 0.6616], ["Be", 0.2316, 0.7755, 0.65], ["Be", 0.2704, 0.568, 0.7805], ["O", 0.2503, 0.7173, 0.788], ["Nb", 0.5239, 0.5699, 0.8388], ["O", 0.1605, 0.1183, 0.8849], ["O", 0.627, 0.6286, 0.464], ["Be", 0.3346, 0.4826, 0.9172], ["Nb", 0.0412, 0.2839, 0.7127], ["O", 0.3618, 0.6948, 0.6505], ["O", 0.3349, 0.0896, 0.5831], ["Be", 0.0365, 0.9358, 0.5443], ["Be", 0.0519, 0.5676, 0.7471], ["O", 0.0041, 0.0853, 0.8089], ["Nb", 0.5029, 0.8065, 0.6213], ["O", 0.6563, 0.6385, 0.8817]]}, "definitions": "The barrier for holes is the channel's valence edge less the insulator's, and that for electrons is the insulator's conduction edge less the channel's. By our own rule, the glass's valence edge passes over one filled level for every 20 anions, which in oxides usually puts it 0.2 to 0.7 eV under the highest, and with nitrogen can put it further. Its conduction edge passes over up to as many empty levels that are spread over fewer than ten atoms.", "notes_on_the_results": {"why_null": "Most of this design's stacks have no gap, so charge can cross their interfaces and pin the line-up. The mean barriers are left null, as are those of each stack with no gap."}, "run_times": ["r²SCAN and HSE06 on the channel's crystal in our DFT code (8 atoms): 26 s on 16 vCPUs (Intel Xeon).", "melt, quench and vibrations of the glass with PET-MAD, 6 runs (130 atoms): 1,190 to 4,133 s each on 4 vCPUs (AMD EPYC, Intel Xeon).", "r²SCAN relaxation of the glass in our DFT code, 6 runs (130 atoms): 104 to 1,177 s each on 16 vCPUs (AMD EPYC, Intel Xeon).", "levels of the glass in our DFT code, once with HSE06 and twice with dielectric-dependent PBE0, 6 runs (130 atoms): 264 to 456 s each on 16 vCPUs (AMD EPYC, Intel Xeon).", "melt and quench of the insulator on the channel with PET-MAD, 10 runs (234 atoms): 614 to 2,981 s each on 16 vCPUs (AMD EPYC, Intel Xeon).", "r²SCAN relaxation of the stack in our DFT code, 10 runs (234 atoms): 98 to 318 s each on 16 vCPUs (AMD EPYC, Intel Xeon)."]}